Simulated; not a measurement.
{"formula": "RbFeNbS3", "space_group": "P2_1/m", "property": "Bader charges", "method": {"name": "r²SCAN, with Bader's analysis of the density", "program": "our DFT code", "known_error": "In our tests on over 100 crystals, our DFT code's and VASP's mean charges of an element differed by 0.01 e in the median, and by about 0.3 e at most, in perchlorates, where our DFT code's match a calculation with all the electrons."}, "notes": ["A Bader charge is not an oxidation state: in a salt it's usually smaller, and in an alloy it also counts how the atoms share the space.", "Our own script averages the atoms' charges, and gives any maximum of the density on a bond between two like atoms of a non-metal or metalloid to those atoms.", "The remaining notes are on the crystal's structure and ground state.", "r²SCAN's large moments can open a gap in a chalcogenide or pnictide of Fe, Co or Ni that is really a metal, as FeSe is, though a real gap may also be over twice as wide.", "r²SCAN can choose the wrong magnetic order, or give one to a crystal that really has none.", "r²SCAN puts the magnetic metals Cr, Fe and Co too low in energy beside many of their compounds, so this crystal's energy above the hull may be too high."], "caution": "The crystal's structure or ground state is in some doubt; see the notes after the results.", "values": {"mean_charges_e": {"Rb": 0.82, "Fe": 0.66, "Nb": 1.76, "S": -1.08}, "mean_basin_volumes_Å3": {"Rb": 26.4, "Fe": 11.7, "Nb": 12.8, "S": 26.5}}, "structure": {"cell": {"a": 8.671, "b": 3.571, "c": 9.575, "beta": 117.38}, "sites": [["Rb", "2e", 0.011, 0.25, 0.2543], ["Fe", "2e", 0.5215, 0.25, 0.6068], ["Nb", "2e", 0.474, 0.25, 0.1728], ["S", "2e", 0.3403, 0.25, 0.8673], ["S", "2e", 0.6785, 0.25, 0.4573], ["S", "2e", 0.7402, 0.25, 0.8568]], "relaxed_in": "r²SCAN", "starting_structure": "a calculated one from the Open Quantum Materials Database"}, "ground_state": {"method": "r²SCAN", "program": "our DFT code", "energy_above_hull_meV_per_atom": 35, "magnetic_order": "antiferromagnetic", "kind_of_order_is_decided_in_this_method": false}, "notes_on_the_results": {"notes": ["The remaining notes are on the crystal's structure and ground state.", "The magnetic order is undecided, since the lowest states are too close to rank with confidence."]}, "run_times": {"this_property": ["Our DFT code, r²SCAN single point with Bader charges (24 atoms, 192 k-points, spin-polarised): 2.4 min on 16 vCPUs (Intel Xeon)."]}}